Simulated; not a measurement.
{"formula": "HfGeO4", "space_group": "I4_1/a", "property": "point defect", "of": {"defect": "Sb on Ge's site"}, "method": {"name": "r²SCAN supercell at one k-point, searched from several starting structures in PBEsol, relaxed in VASP, given its energies by single points in our DFT code, corrected for its size, and set against HSE06's band edges, with VASP's changes of energy in a larger supercell of 192 atoms", "program": "VASP 6.6.1 for the supercells' structures, with our DFT code for their energies, our DFT code for the band edges and the permittivity, and pydefect 0.10.1 for the correction", "known_error": "Twenty donors' levels were 0.15 eV from measured ones on average, but the seven deeper than 0.1 eV were 0.4 off and the worst 1.4; formation energies were 0.5 eV off for Schottky and Frenkel pairs, nearly all in halides, and a like calculation of neutral oxygen vacancies was 0.8 eV off; those tests had no larger supercell. All those tests but the oxygen vacancies' had VASP's energies for the supercells, and not our DFT code's. The cells weren't relaxed again in our DFT code, which would usually change the energies only slightly. A capture's relaxation and emission peak are more sensitive to that."}, "notes": ["Charges from +1 to −1 were calculated, in a supercell of 96 atoms whose images lie 9.7 Å apart. There, at one mean-value k-point, away from Γ, VASP relaxed nine defect structures with PBEsol, and then, with r²SCAN, the best at each charge that the defect held. A relaxation stops, often at its first step in the second functional, once it is predicted to gain under 4 meV more in the first or 8 meV in the second, and that gain is counted. One that runs out of steps may have up to 50 meV left. The size correction (after Kumagai and Oba) uses a static permittivity of 13.9 to 17.3 by axis.", "The remaining notes are on the crystal's structure and ground state.", "The gap in r²SCAN is typically 20 to 30% too narrow, by our tests."], "caution": "Some of these results are doubtful; see the notes after them.", "structure": {"origin_choice": 2, "cell": {"a": 4.854, "c": 10.52}, "sites": [["Hf", "4a", 0, 0.25, 0.125], ["Ge", "4b", 0, 0.25, 0.625], ["O", "16f", 0.1725, 0.0183, 0.2933]], "relaxed_in": "r²SCAN", "starting_structure": "a measured one from the Crystallography Open Database"}, "values": {"host_band_gap_eV": 6.21, "stable_charges": [1, -1], "further_charges_may_be_stable": true, "transition_levels": [{"charges": "+1/-1", "above_valence_band_eV": 4.21, "below_conduction_band_eV": 2.0}], "formation_energy_with_fermi_level_at_valence_band_top_eV": {"+1": -2.11, "0": 2.15, "-1": 6.31}, "formation_energy_with_fermi_level_in_mid_gap_eV": 1.0, "growth_for_these_energies": {"favours_the_defect": "most", "chemical_potentials_from_elements_at_0_K_eV": {"Sb": -0.57, "Ge": -1.64}, "in_equilibrium_with": ["solid HfO₂ from the Materials Project", "solid SbO₂ from the Materials Project"]}, "capture_of_a_carrier": {"charge_before": -1, "captures": "hole", "zero_phonon_line_eV": 4.16, "relaxation_energy_eV": 1.09, "mean_phonon_energy_meV": 77, "huang_rhys_factor": null, "classical_barrier_to_nonradiative_capture_eV": null, "emission_peak_if_radiative_eV": 3.07, "emission_width_at_300_K_eV": 0.72}}, "ground_state": {"method": "r²SCAN", "program": "our DFT code", "energy_above_hull_meV_per_atom": 0, "magnetic_order": "none"}, "notes_on_the_results": {"notes": ["Aligned by the mean electrostatic potential, HSE06's valence-band top lies 0.79 eV below r²SCAN's, and its conduction-band bottom 0.44 eV above r²SCAN's, whose gap is 4.99 eV with the supercell's settings. These values leave out spin–orbit coupling, which hardly changes the ground state's gap. Unless it is said below, a deep level stays put while those edges move, so its depth changes by that edge's shift.", "The formation energies and levels are from single points in our DFT code with r²SCAN, at the same k-point, on the structures that VASP relaxed: the perfect cell's and the defect's at charges of +1, 0 and −1. The elements' energies are our DFT code's too, as the chemical potentials are. The structures, the spins, the orbitals that decide which states count, the changes in the larger supercell and the relaxation that follows a capture are VASP's. So are r²SCAN's own gap and band edges above, and the energy by which the perfect crystal traps a carrier, which therefore compares only roughly with the energies here.", "With r²SCAN, VASP also relaxed the states that are stable or nearly so in a larger supercell, of 192 atoms whose images lie 13.7 Å apart, and corrected them likewise. That changed their energies by +0.03 eV at +1, −0.02 eV at 0 and −0.08 eV at −1. The results include those changes, while the structures, the relaxation that follows a capture and any other state's energy are the first cell's. Counting from the valence-band top, the first cell alone gave (+1/−1) at 4.27 eV.", "The level (+1/−1) takes more than one electron at once, but there the charge 0 lies 0.05 eV higher, so near that a negative U isn't shown.", "At a charge of +1, it has 4 O at 1.89 Å, where Ge had 4 O at 1.77 Å. At a charge of −1, it has 4 O at 2.09 Å, where Ge had 4 O at 1.77 Å.", "At a charge of −1 the defect can capture a hole from the valence-band top, which frees 4.16 eV. The atoms then move, by 1.7 amu^½ Å in mass-weighted distance, and give 1.09 eV to phonons, so the emission peaks at 3.07 eV. Of that relaxation, 0.31 eV is the correction for the cell's size, mostly for the ions' polarisation beyond it. The motion and its forces are only those within the cell. By the forces that set off that motion, the phonons' mean energy is 77 meV. That makes the band 0.68 eV wide at half its height in the cold, and 0.72 eV at 300 K. The classical barrier to capture and the Huang–Rhys factor are too sensitive to the small forces that were left on the initial structure to be given. Any error in HSE06's gap passes into these energies. This capture is at the level (0/−1), 4.16 eV above the valence-band top and 2.05 eV below the conduction-band bottom. That isn't among the levels above, since the state at a charge of 0 misses being stable by 0.05 eV where it comes nearest. In that state, with one unpaired electron and 83% of the atoms' spin on one Sb and four O, it has 4 O at 1.98 Å, where Ge had 4 O at 1.77 Å. Stiff modes rule the phonons' mean energy, so a Huang–Rhys factor made from it would be a lower bound. The hole is taken from its band's edge, though by this method it first traps itself in this crystal, by 0.50 eV, which would lower the zero-phonon line by as much. In our tests in GaN, this method's emission peaks were 0.15 to 0.9 eV too low.", "O₂ is taken as no richer than at 1000 K and 1 bar, and all else is at 0 K. With the Fermi level less than 2.11 eV above the valence-band top its energy is below zero, so it would form until it had pushed the Fermi level back.", "Only the nearest neighbours are listed, so longer bonds may be left out. HSE06 often makes so wide a gap too narrow, by a few tenths of an eV or, in the widest, by over 2 eV, so levels may lie further from one edge or both than is given, and one just inside the true gap may be missed. The edges' error also passes into the formation energies of charged states, and of those with a shallow or localised carrier."]}, "run_times": {"this_property": ["Our DFT code, r²SCAN single point, 5 runs: from 5 s (12 atoms, 75 k-points) to 98 s (96 atoms, 1 k-point, charged cell) on 4 vCPUs (Intel Xeon), summing to 3.8 min.", "Our DFT code, HSE06 single point with band energies (12 atoms, 4×4×4 k-mesh, bands at 2 k-points): 31 s on 16 vCPUs (AMD EPYC).", "Our DFT code, r²SCAN single point with band energies (12 atoms, 147 k-points, bands at 4 k-points): 5 s on 4 vCPUs (Intel Xeon 6975P-C).", "Our DFT code, r²SCAN DFPT Γ-point phonons, permittivity and Born charges with their ground state (12 atoms, 75 k-points, further k-points of its own for the field's response): 48 s on 4 vCPUs (Intel Xeon 6975P-C).", "pydefect, finite-size charge corrections, 12 runs: 2 to 4 s each on 4 vCPUs, summing to 30 s.", "Its runs, timed or not, include those on the perfect crystal, and any on an element, but not those behind its hull of competing phases."]}}